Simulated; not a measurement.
{"material": "amorphous Zr₇₃La₂₁Ti₆ oxide", "nominal_atomic_percent": {"La": 7.25, "O": 65.46, "Ti": 2.07, "Zr": 25.22}, "how_its_cells_were_made": "The learned potential PET-MAD-S 1.6 cooled 6 melts of about 100 atoms (starting temperature 3800 to 4100 K) at 84 to 260 K/ps, with its pressure corrected to DFT's, to 45% of their starting temperature, and then to 300 K in a few ps. VASP, in r²SCAN+rVV10 without spin, then relaxed each glass's atoms and volume at 0 K. Springs kept the hot anions from pairing. So fast a quench leaves more disorder than a real glass has, and the composition may really crystallise or unmix.", "cell": "Number 5 of 6. One cell's values scatter about the glass's.", "atoms_in_the_cell": {"La": 6, "O": 65, "Ti": 3, "Zr": 25}, "structure": {"method": "A learned potential's quench, last relaxed in r²SCAN+rVV10 by our DFT code.", "cubic_cell_side_angstrom": 11.019, "positions_angstrom": {"La": [[2.81, 5.39, 1.16], [6.49, 5.57, 8.44], [6.27, 3.08, 3.31], [4.23, 8.44, 9.84], [9.56, 6.29, 2.11], [9.74, 10.66, 1.42]], "O": [[10.89, 4.8, 3.4], [6.7, 6.96, 2.64], [4.46, 7.12, 1.16], [0.91, 7.19, 1.24], [7.57, 8.95, 5.42], [8.27, 6.41, 0.35], [10.59, 2.5, 8.33], [4.7, 9.9, 0.86], [8.32, 0.56, 10.67], [6.88, 3.52, 6.91], [2.21, 1.92, 8.73], [0.35, 4.18, 0.5], [0.18, 0.62, 10.6], [7.78, 6.24, 6.53], [10.2, 2.83, 5.85], [7.67, 4.17, 1.65], [7.88, 1.8, 4.79], [10.41, 5.7, 6.09], [4.76, 1.58, 7.84], [2.28, 3.64, 2.66], [3.67, 1.2, 2.88], [2.44, 6.77, 9.93], [5.75, 1.69, 10.36], [9.75, 8.69, 6.73], [6.6, 9.66, 9.52], [4.98, 7.55, 4.6], [1.14, 10.38, 2.13], [8.58, 0.07, 7.77], [10.79, 10.68, 5.37], [8.94, 7.09, 4.18], [2.83, 9.33, 5.98], [3.38, 4.32, 10.11], [8.17, 7.72, 8.56], [4.49, 3.59, 4.98], [10.21, 8.65, 2.66], [4.51, 6.84, 8.14], [9.81, 1.87, 2.45], [4.96, 4.47, 1.83], [1.19, 4.45, 8.15], [4.35, 4.04, 7.81], [0.67, 7.98, 8.12], [2.5, 1.33, 6.06], [7.57, 4.77, 4.47], [5.85, 10.18, 3.38], [0.86, 1.88, 3.88], [1.79, 3.87, 5.56], [8.74, 10.64, 3.78], [10.55, 6.28, 9.64], [6.84, 1.42, 1.66], [3.2, 10.37, 8.49], [3.02, 1.05, 10.94], [3.25, 9.06, 2.99], [6.14, 7.06, 10.31], [0.66, 8.16, 4.85], [6.4, 4.3, 10.35], [9.08, 4.83, 8.15], [9.18, 2.89, 10.23], [2.31, 6.68, 3.66], [1.98, 9.53, 10.61], [5.23, 1.22, 5.35], [9.9, 8.86, 10.67], [7.41, 9.36, 1.13], [5.86, 10.15, 6.7], [0.48, 10.93, 8.16], [2.56, 6.46, 6.25]], "Ti": [[1.8, 0.2, 9.63], [3.21, 7.7, 5.06], [5.21, 2.89, 6.55]], "Zr": [[6.81, 10.94, 4.83], [1.24, 8.44, 2.82], [7.08, 6.77, 4.73], [0.69, 7.92, 10.27], [2.98, 5.55, 8.37], [2.83, 2.41, 4.24], [10.59, 4.22, 9.56], [4.02, 2.49, 9.58], [6.24, 5.71, 0.93], [3.01, 10.89, 1.64], [0.34, 3.2, 2.3], [9.75, 0.95, 9.22], [7.91, 8.2, 10.56], [6.4, 10.98, 0.28], [7.6, 9.46, 7.57], [1.13, 2.63, 7.06], [7.45, 2.79, 0.18], [9.85, 6.82, 7.72], [0.79, 9.5, 6.75], [5.22, 8.47, 2.5], [8.67, 4.2, 6.12], [4.01, 11.02, 6.75], [9.56, 8.97, 4.64], [1.04, 5.59, 4.98], [9.9, 1.31, 4.47]]}}, "density": {"method": "The volume that VASP's r²SCAN+rVV10 gave after the learned potential's quench.", "known_error": "It was 4% from the measured density (root mean square) in 45 oxide glasses and dense films.", "g_per_cm3": 5.33}, "thermal_conductivity": {"method": "Calculated by the harmonic theory of Allen and Feldman, in r²SCAN+rVV10 without spin, by our plane-wave PAW DFT code. That relaxed the cell's atoms again at its volume, to 0.003 eV/Å, and found its force constants by perturbation theory, at 500 eV and Γ. They were interpolated to 4×4×4 wavevectors, with the long-ranged forces of the Born charges. A mode's diffusivity sums its couplings to the others by the heat flux, and we gave that sum's delta function a Gaussian's standard deviation of 1.1 meV, which is four spacings of the lower half of the modes. The modes have Bose–Einstein statistics, and the structure is frozen at every temperature. Anharmonicity, the long free paths of sound waves, any electrons' heat and a film's interfaces are left out.", "known_error": "It usually reads low, and it failed its check on films. For about 55 bulk oxide glasses at room temperature, it gave a median 0.8 of the measured value, and 0.65 to 1.1 for eight in ten. About a quarter of those were measured as diffusivities, which we multiplied by our own heat capacities. For 19 oxide and nitride films the median was 0.8 too, but that range was 0.5 to 1.6, and it predicted the changes between one laboratory's films no better than assuming none. In–Zn and In–Ga–Zn oxides read 0.45 to 0.75, and no oxide of Hf or Zr could be checked. Other temperatures are nearly unchecked, and the cold values can be much lower still, as Si₃N₄'s was at 100 K.", "cautions": ["Some of these results are doubtful; see the notes after them."], "at_300_k_w_per_m_k": 0.91, "along_x_y_and_z_at_300_k_w_per_m_k": [0.909, 0.919, 0.902], "by_temperature_w_per_m_k": {"100 K": 0.45, "150 K": 0.631, "200 K": 0.759, "250 K": 0.848, "300 K": 0.91, "400 K": 0.985, "500 K": 1.03, "600 K": 1.05}, "notes_on_the_results": {"cautions": ["In this cell, some interpolated modes away from Γ are imaginary, and are left out."]}}, "dielectric_response": {"method": "Perturbation theory in r²SCAN+rVV10 by our DFT code, on a shifted 2×2×2 mesh, with the ions' part from the harmonic modes at Γ. One soft mode can dominate that part in a cell.", "known_error": "These weren't themselves checked against measurements. In 356 oxide cells both constants were a median 2% above those of a method in VASP, whose static constant erred by about 25% against measured oxides. That one was 1.6 to 1.8 times too high for five of nine films with much La or Zr, and only 0.4 to 0.6 of the four highest measured constants, those of Nb₂O₅, SrTa₂O₆, LaLuO₃ and a bismuth borate.", "electronic_dielectric_constant": 4.53, "static_dielectric_constant": 27.6, "mean_born_charges_e": {"La": 4.31, "O": -2.59, "Ti": 4.79, "Zr": 5.13}}, "notes_on_the_results": {"remarks": ["1 of the 6 melts showed Bragg peaks at first, and ended amorphous only when cooled again, faster."]}, "run_times": ["r²SCAN+rVV10 relaxation, perturbation theory with a field and Allen–Feldman sums in our DFT code (99 atoms): 467 s on 16 vCPUs (AMD EPYC)."]}